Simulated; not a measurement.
{"formula": "Ba2NiRhSi2", "space_group": "P-4m2", "property": "altermagnetism and spin splitting", "method": {"name": "r²SCAN+rVV10", "program": "dft", "known_error": "Its classing of a given order agreed with a second analysis for all 137 antiferromagnets in our tests, so it is as sure as the calculated order and structure."}, "caution": "The crystal's structure or ground state is in some doubt; see the notes after the results.", "structure": {"cell": {"a": 3.988, "c": 10.137}, "sites": [["Ba", "2g", 0, 0.5, 0.2937], ["Ni", "1a", 0, 0, 0], ["Rh", "1b", 0.5, 0.5, 0], ["Si", "2g", 0, 0.5, 0.8805]], "relaxed_in": "r²SCAN+rVV10", "starting_structure": "a calculated one from the Open Quantum Materials Database"}, "values": {"is_altermagnet": false, "largest_spin_moment_within_a_sphere_μB": 0.21}, "ground_state": {"method": "r²SCAN+rVV10", "program": "dft", "energy_above_hull_meV_per_atom": 39, "magnetic_order": "antiferromagnetic", "kind_of_order_is_decided_in_this_method": false}, "notes_on_the_results": {"notes": ["In the calculated order, spins are parallel out to 8.92 Å, and opposed in all of the Ni–Ni pairs at 10.14 Å and in all at 10.89 Å. The real crystal's pattern can be another.", "It isn't an altermagnet, since a translation takes one spin's atoms to the other's, which makes the two spins' bands the same at every k-point. None of the orders that were searched is one.", "The remaining notes are on the crystal's structure and ground state.", "The magnetic order is undecided, since the lowest states are too close to rank with confidence. DFT often gives a metal weak moments that the real one lacks, so this one's may not be real."]}}